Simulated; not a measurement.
{"formula": "RhIrBi6", "space_group": "P-1", "property": "plasma frequency and Fermi velocity", "method": {"name": "r²SCAN+rVV10", "program": "The DFT code and BoltzTraP2 26.3.1", "known_error": "In our tests on 28 metals, its plasma frequencies missed the measured ones by 13% in the median and were mostly too high, most of all in the magnets Fe and FeSn, at 1.7 and 2.6 times the measured."}, "notes": ["BoltzTraP2 interpolated the bands from 3865 irreducible k-points. The sums over the Fermi surface are at 300 K, without spin–orbit coupling. The plasma frequency is Drude's, unscreened. All electrons are taken to have one mean free path λ, which isn't calculated. Correlations that make electrons heavier are left out."], "caution": "The crystal's structure or ground state is in some doubt; see the notes after the results.", "values": {"plasma_frequency_eV": 3.09, "rms_fermi_velocity_1e5_m_per_s": 4.53, "resistivity_times_mean_free_path_1e-16_ohm_m2": 25.2, "lowest_plasma_frequency_eV": 2.68, "highest_plasma_frequency_eV": 3.63, "resistivity_times_mean_free_path_along_best_axis_1e-16_ohm_m2": 19.3, "resistivity_times_mean_free_path_along_worst_axis_1e-16_ohm_m2": 32.5}, "structure": {"cell": {"a": 5.679, "b": 6.627, "c": 6.957, "alpha": 72.22, "beta": 67.17, "gamma": 65.51}, "sites": [["Rh", "1a", 0, 0, 0], ["Ir", "1h", 0.5, 0.5, 0.5], ["Bi", "2i", 0.064, 0.4025, 0.8058], ["Bi", "2i", 0.2297, 0.9138, 0.3118], ["Bi", "2i", 0.4905, 0.7335, 0.7696]], "relaxed_in": "r²SCAN+rVV10", "starting_structure": "a calculated one from the Alexandria database"}, "ground_state": {"method": "r²SCAN+rVV10", "program": "dft", "energy_above_hull_meV_per_atom": 102, "magnetic_order": "none"}, "notes_on_the_results": {"notes": ["The plasma frequency is 3.63 eV at 27° from a, 2.88 at 22° from [1−11] and 2.68 at 24° from [1−1−1], with a root mean square of 3.09. On their own k-mesh, these sums have 0.48 states per eV and atom at the Fermi level.", "The resistivity times λ is 19.3 × 10⁻¹⁶ Ω m² at 25° from a, 27.4 at 21° from [1−11] and 32.5 at 22° from [1−1−1], with a harmonic mean of 25.2.", "The remaining notes are on the crystal's structure and ground state.", "The crystal lies 102 meV per atom above another structure of this formula, one from Alexandria in space group C2/m."]}, "run_times": {"this_property": ["r²SCAN+rVV10 single point with band energies, 9 runs (8 atoms, 210 k-points): from 7 s (bands at 170 k-points) to 22 s (bands at 1,288 k-points) on 16 vCPUs, summing to 2.5 min.", "BoltzTraP2, band interpolation and Boltzmann transport, 3 runs (8 atoms): from 4 s (4 bands, 170 irreducible k-points) to 12 s (5 bands, 1,348 irreducible k-points) on 4 vCPUs (AMD EPYC), summing to 21 s.", "BoltzTraP2, band interpolation and Boltzmann transport (8 atoms, 5 bands, 3,865 irreducible k-points): 33 s on 32 vCPUs (AMD EPYC).", "Together these used 59 vCPU-minutes."]}}